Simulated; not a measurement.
{"formula": "LaNiAs", "space_group": "P6_3/mmc", "property": "band gap", "method": {"name": "HSE06, without phonons or spin–orbit coupling", "program": "dft", "known_error": "In our tests HSE06 closed several narrow gaps, of up to 0.3 eV, and an optical one of 0.75 eV. A zero can also be false where the real crystal has a lower symmetry."}, "values": {"band_gap_eV": 0.0}, "structure": {"cell": {"a": 4.153, "c": 8.249}, "sites": [["La", "2a", 0, 0, 0], ["Ni", "2c", "1/3", "2/3", 0.25], ["As", "2d", "1/3", "2/3", 0.75]], "relaxed_in": "r²SCAN", "starting_structure": "a calculated one from the Open Quantum Materials Database"}, "ground_state": {"method": "r²SCAN", "program": "dft", "energy_above_hull_meV_per_atom": 47, "band_gap_eV": 0.0, "magnetic_order": "none"}, "run_times": {"this_property": ["HSE06 single point with band energies (6 atoms, 196 k-points, bands at 1 k-point): 24 s on 16 vCPUs (Intel Xeon)."]}}